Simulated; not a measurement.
{"formula": "CuGa", "space_group": "C2/m", "property": "orbital make-up of the electronic states", "method": {"name": "r²SCAN, with Löwdin's projections of the states", "program": "our DFT code", "known_error": "In our tests on 61 crystals, our DFT code and VASP agreed within 0.05 eV on a centre and 1 point on a share nine times in ten, but another choice of orbitals often changes a share by 10 to 60% of itself, and typically moves a centre by 0.1 eV, or by 0.3 for an early metal's d and 0.7 for a metal's p."}, "notes": ["Our DFT code projects the states on free atoms' orbitals, made orthogonal by Löwdin's method, and our own script averages over energy, so counts and shares are approximate.", "A shell's centre is the mean energy of the middle 80% of its filled states, over all its element's atoms, and its marks are the means around their 10% and 90% points. Its count includes its share of the bonds, so a formally empty shell has one too.", "Energies are from the Fermi level, and states are counted down to −12 eV, or −17 for Ga 4s and Ga 4p. A shell may have gaps between its marks, so its centre is a mean and needn't be a level. Weight in a distant band can pull a mark far out, and the centre too.", "Densities of states are of both spins, and are converged to about 5%, except beside narrow peaks and in dips. Those at the Fermi level are averaged over about 0.1 eV, so beside a steep edge they take in its tail.", "The rest of the states lies in shells that aren't named, such as most elements' outer s, or in no orbital, as between the atoms. Most metals' empty p shells aren't projected on, so their neighbours' counts and shares take in part of that weight."], "structure": {"cell": {"a": 11.991, "b": 4.075, "c": 6.929, "beta": 124.82}, "sites": [["Cu", "2a", 0, 0, 0], ["Cu", "4i", 0.112, 0, 0.7761], ["Cu", "4i", 0.2561, 0, 0.2385], ["Ga", "2d", 0, 0.5, 0.5], ["Ga", "4i", 0.1559, 0, 0.4611], ["Ga", "4i", 0.3804, 0, 1]], "relaxed_in": "r²SCAN", "starting_structure": "a calculated one from the Open Quantum Materials Database"}, "values": {"filled_shells": {"Cu 3d": {"electrons_per_atom": 9.7, "centre_eV": -3.96, "lower_mark_eV": -5.2, "upper_mark_eV": -2.9}, "Ga 4s": {"electrons_per_atom": 1.2, "centre_eV": -6.89, "lower_mark_eV": -10.4, "upper_mark_eV": -1.7}, "Ga 4p": {"electrons_per_atom": 2.4, "centre_eV": -4.22, "lower_mark_eV": -8.9, "upper_mark_eV": -0.9}}, "states_at_the_fermi_level_per_eV_per_atom": 0.23, "mean_states_per_eV_per_atom_in_ranges_from_the_fermi_level": {"−1.5 to 0 eV": 0.27, "−0.3 to 0 eV": 0.22, "0 to 0.3 eV": 0.24, "0 to 1.5 eV": 0.26}, "shares_at_the_fermi_level_percent": {"Ga 4p": 50, "Ga 4s": 21, "Cu 3d": 18, "the rest": 11}, "states_at_the_fermi_level_per_eV_per_atom_of_its_element": {"Cu 3d": 0.084, "Ga 4s": 0.099, "Ga 4p": 0.23}}, "ground_state": {"method": "r²SCAN", "program": "our DFT code", "energy_above_hull_meV_per_atom": 11, "magnetic_order": "none"}, "notes_on_the_results": {"notes": ["Within 1.5 eV of the Fermi level the density of states, per eV and atom and averaged over about 0.1 eV, is highest (0.38) at the lower end of that range. Within 1.5 eV of the Fermi level it is lowest (0.21) at −0.30 eV.", "The remaining notes are on the crystal's structure and ground state.", "The crystal lies 11 meV per atom above another structure of this formula, one from our own calculations in space group C2/m too but with its atoms arranged differently."]}, "run_times": {"this_property": ["Our DFT code, r²SCAN single point with density of states (10 atoms, 10×10×10 k-mesh, 19×19×19 k-mesh for the density of states): 1.7 min on 16 vCPUs (AMD EPYC)."]}}